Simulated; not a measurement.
{"compound": "Fe(C17H31Si)2", "formula": "C34H62FeSi2", "g_per_mol": 582.9, "ligands_with_charges_guessed_from_their_bond_lengths": {"C17H31Si": "CC(C)[Si]([C-]1C=CC(C)(C)C=C1)(C(C)C)C(C)C, bound by 5 C"}, "crystal": "The start is a measured structure (at 150 K, Chong et al., 2008, doi:10.1021/om700886k; COD 4070625). As it's used here, it's in P-1 and is made of molecules, with 2 C34H62FeSi2 in a primitive cell.", "method": "Plane-wave PAW DFT in VASP 6.6.1, at 520 eV, without spin–orbit coupling. rev-vdW-DF2 relaxed the crystal, with its cell and in its starting symmetry unless a mode at Γ proved clearly unstable, and the free molecule. r²SCAN-D4, r²SCAN+rVV10 and, in all but the dearest crystals, PBE0-D4 are single points on those structures. The compound is taken to stay this crystal and to evaporate whole: melting, other crystal forms, the loss of a ligand and decomposition weren't calculated, so a value doesn't show that it can be sublimed. Each molecule is in a cube that keeps it over 9 Å from its images, with a dipole correction. The crystal's k-mesh is 2×2×1 for its energies, in a primitive cell of 9.8×11.2×16.9 Å, and repeats over at least 10.5 Å for its relaxation. PBE0's exact exchange is cut off at 7 Å in both phases. No larger or smaller molecule was tried in the vapour. Its vibrations weren't calculated, so it has no vapour pressure, and the crystal's stability is untested.", "known_errors": ["In a check against measurements, rev-vdW-DF2 met our marks for enthalpies and temperatures, but missed our mark for changes between like compounds. They're mostly halides, carbonyls, cyclopentadienyls and β-diketonates, with no amide or alkoxide. Some vibrations, single points and gases' shapes were redone after its first scores.", "On 69 measured crystals the enthalpy's mean error was 13% in rev-vdW-DF2, 13% in r²SCAN-D4, 19% in r²SCAN+rVV10 and 11% in PBE0-D4, with biases of +8%, +3%, +17% and +3%. Part of that is the measurements', as two of one compound differ by 13% on average, in the 39 that have several. In rev-vdW-DF2 the change between 92 like pairs was off by 14 kJ/mol (81% of its mean size), with the right sign in 40 of the 53 changes of 10 kJ/mol or more.", "On 29, the kelvins at which a measured pressure is reached were off by 8%, 12%, 8% and 12%, in that order of methods, and the pressures by a mean 1.0, 1.6, 1.0 and 1.7 powers of ten. For the 16 metal-organics, hypothetical packings included, log10 of the calculated pressure over the measured one averaged +1.2, +1.9, +0.1 and +2.4, and 9 M(acac)3's entropies of sublimation were 12 to 20% too high, which r²SCAN+rVV10's high enthalpies offset.", "Hypothetical packings were off by 24% in 25 enthalpies and 15% in 6 temperatures, in rev-vdW-DF2. The worst temperature, ZrBr4's, was off by -44%.", "A second DFT program, our DFT code, repeated 44 early crystals' static energies on the same structures. It differed by a mean 1.5% in r²SCAN+rVV10, but was always lower in rev-vdW-DF2: by 4 to 7% for compounds with carbon, and by up to 18% for halides.", "In small crystals, 680 eV (six tested) or finer grids (five) moved the static energies by 0.6% at most. Another 3 Å on the least vacuum and the mesh's least repeat (eleven) moved them by up to 0.3%, or 2% in SbI3. A larger cell for the vibrations moved six crystals' entropies by up to 1.6%, and their lowest optical modes by up to 7%, but in 39 whose first cell had forces of over 0.04 eV/Å it moved the entropy by up to 6%, and in 17 of those a low mode by 10 to 58%. ", "For a random 30 early molecules of over 35 atoms, a longer search of the gas's shapes, from another seed, gained at most 0.6 kJ/mol (0.3% of the static energy). "], "spin": {"net_unpaired_electrons": "0", "about": "No other spin of the crystal's own molecule was calculated."}, "sublimation": [{"change": "Fe(C17H31Si)2, crystal → Fe(C17H31Si)2, gas", "static_energy_kJ_per_mol": {"rev-vdW-DF2": 172.3, "r²SCAN-D4": 145.9, "r²SCAN+rVV10": 176.0, "PBE0-D4": 136.0, "range": "40.0 kJ/mol, 25% of their mean size"}, "enthalpy_at_298_K_kJ_per_mol_guessed_as_2RT_less": {"rev-vdW-DF2": 167.3, "r²SCAN-D4": 141.0, "r²SCAN+rVV10": 171.0, "PBE0-D4": 131.1, "range": "39.9 kJ/mol, 26% of their mean size"}}], "parts_of_the_first_static_energy_kJ_per_mol": {"parting_the_rigid_molecules_in_rev-vdW-DF2": 178.0, "their_relaxing_in_the_gas_in_rev-vdW-DF2": -5.8, "the_D4_term_of_r²SCAN-D4": 111.1, "the_D4_term_of_PBE0-D4": 167.7}, "in_rev-vdW-DF2": {"mean_bonds_Å": {"measured": {"Fe–C": 2.1}, "relaxed_crystal": {"Fe–C": 2.079}, "gas": {"Fe–C": 2.085}}, "crystal": {"density_g_per_cm3": 1.168, "short_contacts_between_molecules_Å": {"C···H": 2.74, "H···H": 2.2, "C···C": 3.48}, "space_group": "P-1", "hall_symbol": "-P 1", "cell_Å_and_degrees": [9.805, 11.243, 16.863, 94.967, 94.764, 115.457], "fractional_sites": "Fe 0.8653 0.9879 0.7533; Si 0.2457 0.2823 0.8234; Si 0.9543 0.6980 0.6831; C 0.8049 0.1222 0.9693; C 0.5861 0.9259 0.8898; C 0.6412 0.8526 0.5299; C 0.6066 0.0340 0.6086; C 0.2649 0.3201 0.6547; C 0.3986 0.5240 0.7570; C 0.3590 0.1025 0.7543; C 0.5512 0.3078 0.8454; C 0.2927 0.3262 0.9948; C 0.1808 0.4631 0.9271; C 0.8005 0.4087 0.6504; C 0.6777 0.5256 0.5718; C 0.2003 0.7830 0.8151; C 0.9355 0.6432 0.8468; C 0.1812 0.6482 0.6074; C 0.0487 0.7552 0.5267; C 0.7516 0.0271 0.8900; C 0.6855 0.9426 0.6111; C 0.2608 0.3863 0.7376; C 0.3836 0.2036 0.8278; C 0.2904 0.3985 0.9219; C 0.7741 0.5338 0.6505; C 0.0420 0.6727 0.7819; C 0.1049 0.7424 0.6118; C 0.8513 0.9574 0.8740; C 0.7703 0.0978 0.8160; C 0.6501 0.8680 0.6836; C 0.8568 0.0210 0.6340; C 0.0036 0.0321 0.8600; C 0.9174 0.1793 0.7986; C 0.7293 0.7946 0.7054; C 0.9455 0.9518 0.6505; C 0.0442 0.1523 0.8238; C 0.8802 0.8291 0.6845; H 0.9242 0.1963 0.9724; H 0.7336 0.1755 0.9762; H 0.7964 0.0659 0.0207; H 0.5107 0.9758 0.8921; H 0.5753 0.8734 0.9431; H 0.5446 0.8510 0.8360; H 0.7001 0.7886 0.5282; H 0.6737 0.9141 0.4806; H 0.5170 0.7887 0.5181; H 0.6417 0.1056 0.6637; H 0.6336 0.0903 0.5571; H 0.4815 0.9751 0.6020; H 0.1719 0.2189 0.6385; H 0.3735 0.3134 0.6524; H 0.2564 0.3797 0.6075; H 0.5058 0.5150 0.7693; H 0.3904 0.5849 0.8095; H 0.4100 0.5801 0.7053; H 0.4262 0.0465 0.7649; H 0.2386 0.0296 0.7395; H 0.3947 0.1519 0.7009; H 0.5877 0.3594 0.7927; H 0.6278 0.2614 0.8593; H 0.5717 0.3839 0.8967; H 0.1835 0.2374 0.9937; H 0.3836 0.2931 0.9970; H 0.3116 0.3912 0.0517; H 0.2128 0.5338 0.9830; H 0.0625 0.3881 0.9273; H 0.1804 0.5185 0.8763; H 0.8704 0.4019 0.6038; H 0.6905 0.3186 0.6373; H 0.8570 0.4041 0.7086; H 0.5692 0.4338 0.5627; H 0.7366 0.5229 0.5193; H 0.6489 0.6100 0.5715; H 0.2813 0.8022 0.7709; H 0.2488 0.7569 0.8686; H 0.1956 0.8774 0.8337; H 0.8235 0.5583 0.8262; H 0.9855 0.6197 0.9009; H 0.9157 0.7302 0.8657; H 0.1000 0.5482 0.5775; H 0.2253 0.6367 0.6670; H 0.2779 0.6848 0.5721; H 0.1447 0.7929 0.4911; H 0.9651 0.6577 0.4947; H 0.9943 0.8230 0.5261; H 0.1564 0.4023 0.7337; H 0.3569 0.1482 0.8804; H 0.4065 0.4791 0.9222; H 0.7043 0.5326 0.6993; H 0.0562 0.5814 0.7647; H 0.1936 0.8423 0.6394; H 0.8187 0.8591 0.8928; H 0.6739 0.1106 0.7877; H 0.5425 0.8479 0.7072; H 0.9139 0.1213 0.6175; H 0.0882 0.9938 0.8703; H 0.9332 0.2548 0.7587; H 0.6823 0.7178 0.7444; H 0.0666 0.9955 0.6431"}, "gas": {"Fe(C17H31Si)2": {"search": "The learned potential OrbMol-v2 relaxed 64 shaken starts, with any groups turned, and no other isomer tried. DFT relaxed the shape that it has in the crystal's start, and the potential's lowest. They ended within 0.3 kJ/mol.", "ligand_atoms_at_bonding_distance": "Fe has 10 C", "dipole_D": 0.37, "structure_Å": "Fe 0.952 0.826 0.167; Si 0.807 -2.825 1.268; Si -2.511 1.344 -1.418; C 2.348 0.935 3.927; C 2.227 3.084 2.665; C 1.712 2.585 -3.355; C 3.657 2.074 -1.876; C 1.936 -3.222 -1.396; C 2.083 -5.170 0.197; C -1.457 -3.166 -0.505; C -1.389 -4.696 1.490; C 0.351 -2.749 4.099; C 2.736 -3.192 3.376; C -4.427 3.349 -2.241; C -2.071 3.760 -3.024; C -3.521 -0.490 0.564; C -3.238 1.909 1.305; C -4.409 -0.212 -2.965; C -2.218 0.287 -4.101; C 1.961 1.578 2.583; C 2.133 1.992 -1.999; C 2.058 -3.637 0.077; C -1.017 -3.300 0.960; C 1.253 -3.402 3.038; C -2.938 3.148 -1.914; C -3.572 0.979 0.128; C -2.906 0.033 -2.749; C 0.527 1.308 2.163; C 2.665 0.948 1.395; C 1.442 2.639 -0.810; C 1.648 0.569 -1.787; C 0.121 -0.011 1.844; C 2.367 -0.382 1.029; C 0.052 2.481 -0.643; C 0.259 0.310 -1.688; C 1.070 -0.948 1.304; C -0.625 1.320 -1.163; H 2.174 -0.150 3.908; H 3.415 1.109 4.149; H 1.751 1.366 4.748; H 1.685 3.519 3.520; H 1.899 3.604 1.755; H 3.301 3.283 2.810; H 0.627 2.495 -3.505; H 2.216 2.052 -4.179; H 1.984 3.653 -3.419; H 4.015 1.607 -0.948; H 4.135 1.558 -2.724; H 3.992 3.124 -1.887; H 1.862 -2.132 -1.514; H 1.045 -3.666 -1.865; H 2.812 -3.566 -1.974; H 2.910 -5.594 -0.400; H 1.150 -5.614 -0.187; H 2.213 -5.514 1.235; H -0.988 -3.942 -1.130; H -2.550 -3.289 -0.600; H -1.192 -2.187 -0.931; H -0.843 -5.491 0.956; H -2.467 -4.886 1.340; H -1.180 -4.812 2.563; H 0.490 -1.656 4.125; H -0.719 -2.939 3.914; H 0.587 -3.135 5.106; H 2.951 -3.510 4.412; H 3.025 -2.131 3.294; H 3.399 -3.768 2.711; H -4.693 2.865 -3.195; H -4.656 4.424 -2.351; H -5.096 2.947 -1.465; H -2.340 4.819 -3.182; H -2.215 3.243 -3.986; H -0.999 3.723 -2.781; H -2.490 -0.799 0.788; H -3.902 -1.171 -0.212; H -4.121 -0.653 1.477; H -3.368 2.972 1.048; H -3.890 1.696 2.170; H -2.197 1.771 1.636; H -4.890 0.655 -3.443; H -4.949 -0.413 -2.027; H -4.568 -1.078 -3.631; H -2.332 -0.588 -4.766; H -2.674 1.146 -4.619; H -1.141 0.491 -3.999; H 3.038 -3.266 0.443; H -1.596 -2.565 1.554; H 1.056 -4.492 3.054; H -2.726 3.722 -0.989; H -4.611 1.198 -0.187; H -2.480 -0.901 -2.330; H -0.241 2.042 2.438; H 3.607 1.386 1.050; H 1.944 3.465 -0.297; H 2.320 -0.251 -2.066; H -0.932 -0.297 1.919; H 3.076 -0.949 0.417; H -0.509 3.189 -0.022; H -0.139 -0.680 -1.930"}}}, "run_times": ["r²SCAN single point on a molecule, to choose its spin, in VASP (99 atoms): 82 s on 32 vCPUs (AMD EPYC).", "rev-vdW-DF2 relaxation of a crystal and its cell in VASP (198 atoms): 3,652 s on 16 vCPUs (AMD EPYC).", "single points on a crystal, up to r²SCAN+rVV10, in VASP (198 atoms): 1,422 s on 16 vCPUs (AMD EPYC).", "single points on a crystal, up to PBE0, in VASP (198 atoms): 6,211 s on 32 vCPUs (AMD EPYC).", "rev-vdW-DF2 single point on a molecule in its crystal's shape, in VASP (99 atoms): 196 s on 32 vCPUs (AMD EPYC).", "a search of a molecule's shapes, with the learned potential OrbMol-v2 (99 atoms): 752 s on 8 vCPUs (Intel Xeon).", "rev-vdW-DF2 relaxation of a molecule in VASP, 2 runs (99 atoms): 2,076 to 2,422 s each on 32 vCPUs (AMD EPYC).", "single points on a molecule, up to r²SCAN+rVV10, in VASP (99 atoms): 755 s on 32 vCPUs (AMD EPYC).", "single points on a molecule, up to PBE0, in VASP (99 atoms): 1,137 s on 32 vCPUs (AMD EPYC)."]}